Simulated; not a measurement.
{"formula": "C2H16N4O18P2U2", "space_group": "P-1", "property": "relaxed structure and formation energy", "method": {"name": "r²SCAN+rVV10", "program": "dft", "known_error": "On molecular and organic crystals with hydrogen in our tests, none with a Hubbard U, it put 14 formation energies 0.1 eV per atom below their measured enthalpies, and made volumes 5% too small, on average."}, "notes": ["The values with spin–orbit coupling rest on a further run, with no atom moved. All the others leave it out. With Pa to Cm we haven't tested the coupling's effect on the formation energy against measurement, and it can differ much between functionals and between programs.", "The hull is built from a list of measured and predicted phases of these elements, in the same method. Most of those were relaxed by a learned potential and then loosely by DFT, which in a few left the potential's cell as it was.", "In our tests the cohesive energies of Th to Cm missed by up to 1 eV per atom.", "The formation energy leaves out zero-point energy, which matters with so much hydrogen, and in our tests those of compounds rich in N–H bonds lay 0.06 to 0.19 eV per atom below their measured enthalpies.", "An organic compound can lie far above the hull and still keep, since its bonds change only over high barriers.", "The groups are judged by their atoms' distances, and leave out bonds to metals.", "A label such as N1 counts that element's sites, in the structure's order.", "Our list of phases has no other structure of this formula, so none was compared.", "Uranium has no stable isotope, so this crystal is radioactive.", "Where empty 5f levels set the gap, that in r²SCAN+rVV10 can be far narrower than a hybrid functional's, and we haven't tested it against measurement.", "With spin–orbit coupling a gap in r²SCAN+rVV10 is usually too narrow, so it needn't be nearer the real one than the gap without."], "structure": {"cell": {"a": 7.045, "b": 7.419, "c": 9.504, "alpha": 108.5, "beta": 99.3, "gamma": 102.04}, "sites": [["N", "2i", 0.0135, 0.2882, 0.1984], ["N", "2i", 0.3687, 0.2294, 0.9435], ["H", "2i", 0.2831, 0.2146, 1.0184], ["H", "2i", 0.2792, 0.2238, 0.8442], ["H", "2i", 0.3438, 0.4106, 0.5367], ["H", "2i", 0.3378, 0.6069, 0.0303], ["H", "2i", 0.4114, 0.0889, 0.2516], ["H", "2i", 0.3715, 0.8116, 0.7403], ["H", "2i", 0.4249, 0.1072, 0.9123], ["H", "2i", 0.4267, 0.556, 0.8629], ["U", "2i", 0.1491, 0.7256, 0.3252], ["C", "2i", 0.4664, 0.5838, 0.9847], ["P", "2i", 0.3227, 0.2347, 0.5663], ["O", "2i", 0.0421, 0.8902, 0.851], ["O", "2i", 0.0928, 0.7213, 0.134], ["O", "2i", 0.1021, 0.6045, 0.7618], ["O", "2i", 0.158, 0.2204, 0.6532], ["O", "2i", 0.1944, 0.3843, 0.2154], ["O", "2i", 0.1995, 0.7244, 0.5151], ["O", "2i", 0.2674, 0.0668, 0.4109], ["O", "2i", 0.481, 0.7509, 0.33], ["O", "2i", 0.5026, 0.1064, 0.1875]], "relaxed_in": "r²SCAN+rVV10", "before_relaxation": {"source": "a measured one from the Crystallography Open Database", "space_group": "P-1", "cell": {"a": 7.011, "b": 7.643, "c": 9.846, "alpha": 108.52, "beta": 100.47, "gamma": 102.12}, "sites": [["N", "2i", 0.0171, 0.2956, 0.2005], ["N", "2i", 0.3631, 0.2363, 0.9475], ["H", "2i", 0.2612, 0.2457, 0.9925], ["H", "2i", 0.3155, 0.213, 0.8492], ["H", "2i", 0.334, 0.383, 0.53], ["H", "2i", 0.3489, 0.5977, 0.0169], ["H", "2i", 0.4047, 0.0561, 0.2214], ["H", "2i", 0.4078, 0.8584, 0.7535], ["H", "2i", 0.4108, 0.138, 0.9577], ["H", "2i", 0.4325, 0.5436, 0.8726], ["U", "2i", 0.1483, 0.7233, 0.3306], ["C", "2i", 0.4695, 0.5794, 0.9818], ["P", "2i", 0.3204, 0.2259, 0.565], ["O", "2i", 0.0373, 0.8781, 0.8547], ["O", "2i", 0.0869, 0.7222, 0.1464], ["O", "2i", 0.1024, 0.6064, 0.759], ["O", "2i", 0.1612, 0.2277, 0.6513], ["O", "2i", 0.1964, 0.3932, 0.2189], ["O", "2i", 0.2064, 0.7168, 0.5115], ["O", "2i", 0.2584, 0.054, 0.4202], ["O", "2i", 0.4844, 0.7578, 0.3318], ["O", "2i", 0.4858, 0.0959, 0.1801]]}}, "values": {"formation_energy_eV_per_atom": -1.285, "energy_above_hull_meV_per_atom": 290, "cohesive_energy_eV_per_atom": 4.52, "band_gap_eV": 2.89, "gap_is_direct": true, "least_direct_gap_eV": 2.89, "density_g_per_cm3": 3.43, "volume_Å3_per_atom": 10.15, "magnetic_order": "none", "formation_energy_with_spin_orbit_eV_per_atom": -1.289, "band_gap_with_spin_orbit_eV": 2.6, "least_direct_gap_with_spin_orbit_eV": 2.6, "covalent_groups_of_non_metals_per_formula_unit": {"NO3": 2, "C2H10N2": 1, "HPO3": 2, "H2O": 2}, "dimensions_of_bonding": 1, "is_polar": false, "nearest_neighbours_Å": {"H–O": 0.97, "N–H": 1.02, "H–C": 1.09, "N–O": 1.21, "H–P": 1.4, "P–O": 1.53, "U–O": 1.78}, "neighbours": {"N1": "3 O (1 at 1.21, 1 at 1.27 and 1 at 1.28 Å)", "N2": "3 H (1 at 1.02, 1 at 1.03 and 1 at 1.04 Å) and 1 C at 1.49 Å", "H1": "1 N at 1.02 Å, facing 1 O at 2.17 Å (N–H···O 142°)", "H2 and H7": "1 N at 1.03 to 1.04 Å, facing 1 O at 1.79 to 1.87 Å (N–H···O 166 to 170°)", "H3": "1 P at 1.40 Å", "H4 and H8": "1 C at 1.09 Å", "H5": "1 O at 0.97 Å, facing 1 O at 1.98 Å (O–H···O 170°)", "H6": "1 O at 0.97 Å, facing 1 O at 2.10 Å (O–H···O 145°)", "U": "7 O (2 at 1.78 to 1.79 and 5 at 2.30 to 2.52 Å, the nearest two 178° apart)", "C": "2 H at 1.09 Å (108° apart), 1 N at 1.49 Å and 1 C at 1.51 Å (N–C–C 110°)", "P": "1 H at 1.40 Å and 3 O at 1.53 Å", "O1": "1 N at 1.21 Å", "O2 and O6": "1 U at 1.78 to 1.79 Å", "O3 and O5": "1 N at 1.27 to 1.28 Å and 1 U at 2.50 to 2.52 Å", "O4, O7 and O8": "1 P at 1.53 Å and 1 U at 2.30 to 2.31 Å", "O9": "2 H at 0.97 Å (104° apart)"}, "lowest_mixture_of_other_formulas": [{"formula": "NH4HCO3", "space_group": "Pccn", "share_of_atoms": 0.455, "formation_energy_eV_per_atom": -0.965, "structure_is_from": "the Materials Project"}, {"formula": "UO(PO4)", "space_group": "C2/c", "share_of_atoms": 0.263, "formation_energy_eV_per_atom": -3.014, "structure_is_by_analogy": true}, {"formula": "(NH4)2HPO4", "space_group": "P2_1/c", "share_of_atoms": 0.126, "formation_energy_eV_per_atom": -1.097, "structure_is_from": "the Materials Project"}, {"formula": "H2O", "space_group": "R-3", "share_of_atoms": 0.098, "formation_energy_eV_per_atom": -1.067, "structure_is_from": "the Materials Project"}, {"formula": "N2", "space_group": "P4_2/mnm", "share_of_atoms": 0.03, "formation_energy_eV_per_atom": -0.047, "structure_is_from": "the Materials Project"}, {"formula": "U13O34", "space_group": "Amm2", "share_of_atoms": 0.029, "formation_energy_eV_per_atom": -3.469, "structure_is_from": "the Materials Project"}], "energy_above_that_mixture_meV_per_atom": 290}, "measured": ["Measured at 298 K: a = 7.011 Å, b = 7.643 Å, c = 9.846 Å, α = 108.52°, β = 100.47° and γ = 102.12° (Xu et al., Acta Crystallographica E, 2006; COD 2208766). The relaxed volume is 5.2% smaller. In the measured cell, the relaxed fractional coordinates put every atom but H within 0.17 Å of its measured place, and every H within 0.48 Å. A measured place of H is often rough, above all where it was found with X-rays, which hardly see H and put it too near the atom that it is bonded to."], "notes_on_the_results": {"notes": ["DFT reaches this structure both by itself and after a learned potential has taken the relaxation's first steps. No distortion of lower symmetry was looked for, except any that an order of spins or orbitals brings, so the crystal may be unstable against one.", "Its volume ends 5% smaller than in the measured structure from which it began. The calculation leaves out thermal and zero-point expansion.", "Through its 3 O, N1 shares an edge with 1 U. Through its 7 O, U shares an edge with 1 N, and corners with 3 P. Through its 3 O, P shares corners with 3 U. That count leaves out C.", "The strongest bonds, judged by their lengths, form chains and separate C₂H₁₀N₂ and H₂O groups, and the shortest contact between those is H–O at 1.79 Å. Between atoms other than H it is N–O at 2.81 Å.", "The formation energy is relative to N₂ molecules, H₂ molecules, α-U, graphite, black P (measured enthalpies usually start from red P or else from white P, which lies higher) and O₂ molecules.", "The relaxed crystal is itself among the listed phases, and the Materials Project or the COD lists a sample in its space group.", "No moments survive from a start with parallel spins.", "The band gap is direct, at a point near k = (0.17, −0.39, 0.06). The conduction bands are as low at the zone-boundary point k = (0.5, −0.5, 0.5), to within 0.01 eV. Here k is in the reciprocal axes of the conventional cell."]}, "run_times": {"relaxation_and_ground_state": ["The learned potential PET-OMat, first guess at the structure, which DFT may not use (44 atoms): 14 s on 4 vCPUs (Intel Xeon).", "r²SCAN+rVV10 single point, 3 runs (44 atoms): from 29 s (18 k-points) to 51 s (24 k-points, spin-polarised) on 16 vCPUs (AMD EPYC), summing to 2.2 min.", "r²SCAN+rVV10 relaxation, 5 runs (44 atoms): from 42 s (36 k-points, 2 steps) to 7.4 min (24 k-points, 27 steps) on 16 vCPUs (AMD EPYC), summing to 15 min.", "r²SCAN+rVV10 single point with band energies, 2 runs (44 atoms, 36 k-points): 27 s (bands at 24 k-points) and 46 s (bands at 92 k-points) on 16 vCPUs (AMD EPYC).", "r²SCAN+rVV10+SOC single point with band energies, 2 runs (44 atoms, 18 k-points): 2.5 min (bands at 16 k-points) and 54 min (with a search for the band edges over many further k-points) on 16 vCPUs (AMD EPYC).", "Together these used 20 vCPU-hours."]}}